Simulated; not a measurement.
{"formula": "CaCrF4", "space_group": "I4/mcm", "property": "lattice thermal conductivity", "of": {"temperature_K": 300}, "method": {"name": "the phonons' Boltzmann equation with three-phonon, four-phonon and isotope scattering but none by spins, and wave-like tunnelling between branches, on forces from r²SCAN+U", "program": "The DFT code, phono3py 4.13 and FourPhonon 1.3, with our own scripts for the force constants", "known_error": "In our test of r²SCAN near 300 K on 44 crystals that are bonded in three dimensions, it lay typically 13% above single crystals' measured values and 50% above polycrystals', and one in ten was off by a factor of 2. None of those was a metal or a magnet, or held hydrogen."}, "notes": ["The crystal is taken as perfectly ordered, and any mixing of its elements on one kind of site, as in a solid solution, would usually lower the conductivity, and greatly if their masses differ widely.", "The conductivity is a mean over directions, for the perfect lattice as it is at 0 K, whether or not that survives to this temperature.", "The force constants were fitted to the forces in 76 randomly displaced supercells, with Born charges found by perturbation theory with PBEsol+U, on the crystal as relaxed in that, with a U of 2.8 eV on Cr.", "The forces are those of the ferromagnetic state that was calculated, at 0 K. Heat that the spins carry is left out, and so is their scattering of phonons. That scattering would lower the lattice's part, above all where the spins are disordered. In our test at 300 K, MnF₂, MnO and MnTe, and NiO and Fe₂O₃ with a U, came out at 0.7 to 1.4 times their measured conductivities, but Cr₂O₃ at 3.4 times.", "The strongest bonds set the cubic forces' share, which says little of a loosely held atom.", "The carriers' medians are weighted by the heat that each mode carries, and that of the free path needn't be the product of the other two. These medians follow whichever modes still carry the heat, so more scattering can raise them.", "Branches are counted from the lowest at each wavevector.", "The phonons' mesh has 810 wavevectors, and a listed mode's share of the heat is that of all its equivalent wavevectors together. The modes nearest Γ also stand for the longer waves that the mesh misses, so their shares, and those of the lowest frequencies, depend on the mesh.", "Tunnelling between branches is in the conductivity, and is left out of the shares of the heat and of the medians.", "The heat capacity and the diffusivity too are the vibrations' alone.", "Wavevectors q are in the reciprocal axes of the conventional cell.", "The remaining notes are on the crystal's structure and ground state.", "In our tests on five chlorides and bromides, the gap in r²SCAN with a U was up to 1.5 eV too narrow. We have tested no fluoride, whose gap may be several eV too narrow.", "r²SCAN+U can choose the wrong magnetic order, or give one to a crystal that really has none."], "caution": "The crystal's structure or ground state is in some doubt; see the notes after the results.", "structure": {"cell": {"a": 5.421, "c": 10.592}, "sites": [["Ca", "4a", 0, 0, 0.25], ["Cr", "4d", 0, 0.5, 0], ["F", "16l", 0.185, 0.685, 0.13]], "relaxed_in": "r²SCAN+U (U = 1 eV on Cr)", "starting_structure": "a calculated one from the Alexandria database"}, "values": {"conductivity_W_per_m_K": 4.9, "conductivity_by_axis_W_per_m_K": {"a": 4.6, "b": 4.6, "c": 5.4}, "isotopically_pure_conductivity_W_per_m_K": 4.9, "conductivity_in_100_nm_grains_W_per_m_K": 3.6, "conductivity_by_axis_within_one_100_nm_grain_W_per_m_K": {"a": 3.5, "b": 3.5, "c": 3.9}, "frequency_below_which_heat_is_carried_in_100_nm_grains_cm-1": {"50%": 85, "90%": 259}, "percent_of_heat_by_the_lowest_three_branches_in_100_nm_grains": 60, "lattice_thermal_diffusivity_mm2_per_s": 1.8, "isochoric_heat_capacity_MJ_per_m3_K": 2.74, "heat_carriers": {"median_free_path_nm": 27, "median_speed_km_per_s": 3.1, "median_lifetime_ps": 6.6, "percent_of_heat_capacity_that_carries_half_the_heat": 0.86}, "frequency_below_which_heat_is_carried_cm-1": {"50%": 67, "90%": 232}, "percent_of_heat_by_frequency_cm-1": {"0 to 50": 35, "50 to 100": 34, "100 to 150": 9, "150 to 200": 8, "200 to 250": 5, "250 to 300": 4, "over 300": 4}, "percent_of_heat_by_branch": {"1": 21, "2": 29, "3": 22, "4": 1, "5": 1, "6": 1, "7 to 36": 26}, "modes_that_carry_the_most_heat": [{"branch": 2, "at": "q = (1/9, 0, 1/5)", "equivalent_wavevectors": 8, "frequency_cm-1": 32, "speed_km_per_s": 3.4, "lifetime_ps": 47, "percent_of_heat": 5.0}, {"branch": 3, "at": "q = (1/9, 0, 0)", "equivalent_wavevectors": 4, "frequency_cm-1": 40, "speed_km_per_s": 5.7, "lifetime_ps": 21, "percent_of_heat": 3.9}, {"branch": 3, "at": "q = (0, 0, 1/5)", "equivalent_wavevectors": 2, "frequency_cm-1": 42, "speed_km_per_s": 6.7, "lifetime_ps": 33, "percent_of_heat": 3.7}, {"branch": 3, "at": "q = (1/9, 0, 1/5)", "equivalent_wavevectors": 8, "frequency_cm-1": 57, "speed_km_per_s": 5.9, "lifetime_ps": 12, "percent_of_heat": 3.7}, {"branch": 2, "at": "q = (1/9, 0, 0)", "equivalent_wavevectors": 4, "frequency_cm-1": 23, "speed_km_per_s": 3.3, "lifetime_ps": 42, "percent_of_heat": 2.6}, {"branch": 2, "at": "q = (1/9, 1/9, 1/5)", "equivalent_wavevectors": 8, "frequency_cm-1": 39, "speed_km_per_s": 3.3, "lifetime_ps": 26, "percent_of_heat": 2.4}, {"branch": 1, "at": "q = (1/9, 0, 1/5)", "equivalent_wavevectors": 8, "frequency_cm-1": 31, "speed_km_per_s": 3.3, "lifetime_ps": 21, "percent_of_heat": 2.2}, {"branch": 1, "at": "q = (1/9, 0, 0)", "equivalent_wavevectors": 4, "frequency_cm-1": 23, "speed_km_per_s": 3.3, "lifetime_ps": 32, "percent_of_heat": 2.0}], "heat_capacity_weighted_anharmonic_linewidth_percent_of_frequency": 2.8, "cubic_forces_at_classical_thermal_displacements_percent_of_harmonic": 20, "four_phonon_percent_of_heat_carrying_phonons_scattering": 10, "tunnelling_percent_of_conductivity": 10}, "ground_state": {"method": "r²SCAN+U", "program": "dft", "energy_above_hull_meV_per_atom": 0, "magnetic_order": "ferromagnetic", "kind_of_order_is_decided_in_this_method": false}, "notes_on_the_results": {"notes": ["The conductivity would be 11% higher without four-phonon scattering, and unchanged in the relaxation-time approximation.", "Our own correction for the longest sound waves, which phono3py's mesh samples poorly, gives 12% of the conductivity.", "The grains' walls are taken to scatter every phonon. The conductivity in grains includes 0.47 W/(m K) of tunnelling, which was calculated again with the walls' scattering added to the modes' widths. The values by axis within one grain include tunnelling.", "Tunnelling isn't calculated again for the mean values without four-phonon scattering and with one isotope of each element, but is held at 0.47 W/(m K).", "By the fitted force constants, the lowest optical mode at Γ is 106 cm⁻¹, moving the atoms mostly along c, with 60% of its kinetic energy on F and 40% on Cr; and the lowest mode of the waves that double the cell, at the zone-boundary point q = (0, 0, 1), is 65 cm⁻¹, with 79% of its kinetic energy on F and 21% on Ca. A mode can be low because its atoms are heavy, so these shares needn't show which atom is held most loosely.", "A separate calculation of its harmonic spectrum, by frozen waves, found no imaginary mode at its own wavevectors.", "The remaining notes are on the crystal's structure and ground state.", "The lowest calculated mixture of competing phases rests on the fitted energy of Cr, with which that metal's compounds are usually off by 0.1 eV for each of its atoms, and seldom by over 0.3. Alloys and other metal-rich compounds of Cr are left out in r²SCAN+U, and one of them might lower the mixture.", "The magnetic order is undecided, since the lowest states are too close to rank with confidence.", "The gap depends on the order: in r²SCAN+U and on the same k-points, another state, with opposed spins and no net moment, has a gap that is 0.17 eV wider."]}, "run_times": {"this_property": ["Drawing of randomly displaced supercells: 1 s on 4 vCPUs (Intel Xeon).", "r²SCAN+U single point, 64 runs (spin-polarised): from 12 s (48 atoms, 6 k-points) to 40 s (60 atoms, 12 k-points) on 16 vCPUs (AMD EPYC), summing to 19 min.", "r²SCAN+U single point, 16 runs (spin-polarised): from 20 s (36 atoms, 4 k-points) to 43 s (36 atoms, 2×2×2 k-mesh) on 4 vCPUs (AMD EPYC), summing to 8.9 min.", "PBEsol+U single point, 5 runs (12 atoms, spin-polarised): from 6 s (32 k-points, light settings) to 15 s (245 k-points) on 4 vCPUs (AMD EPYC), summing to 47 s.", "PBEsol+U search for the lowest filling of the orbitals, 2 runs (12 atoms, 16 k-points, spin-polarised, light settings): 5 to 15 s each on 4 vCPUs (AMD EPYC).", "PBEsol+U relaxation (12 atoms, 75 k-points, spin-polarised, 5 steps): 14 s on 4 vCPUs (AMD EPYC).", "PBEsol+U single point with band energies, 3 runs (12 atoms, 245 k-points, spin-polarised): from 15 s (bands at 23 k-points) to 29 s (bands at 63 k-points) on 4 vCPUs (AMD EPYC), summing to 61 s.", "PBEsol+U DFPT permittivity and Born charges with their ground state (12 atoms, 75 k-points, further k-points of its own for the field's response, spin-polarised): 15 s on 16 vCPUs (AMD EPYC).", "phono3py and FourPhonon, phonon Boltzmann transport with three-phonon scattering and randomly sampled four-phonon processes, after a fit of force constants to given forces (12 atoms, 810 three-phonon q-points): 4.7 min on 16 vCPUs (AMD EPYC).", "Together these used 7.2 vCPU-hours."]}}